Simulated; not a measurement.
{"formula": "ScVO2Br2", "space_group": "Pmm2", "property": "electric field gradients and quadrupole couplings", "method": {"name": "r²SCAN+U+rVV10 (U = 1 eV on V)", "program": "dft", "known_error": "In our tests on 74 crystals, none a known magnet or with a U, 83 quadrupole couplings lay typically 10% from the measured ones, but small ones can be far off, and in four salts with nearly degenerate d orbitals Fe's Mössbauer splittings were mostly 1.6 to 3 times too large."}, "notes": ["The gradients are for atoms at rest. Vzz is the tensor's principal value of largest size. A coupling is the size of eQVzz/h, for the isotope's tabulated quadrupole moment Q (Stone, IAEA, INDC(NDS)-0833, 2021). A site's number counts its element's sites in the structure's order.", "The gradients are those of the magnetic state, whose order, uneven filling of the orbitals or slight distortion can give a site a gradient or an asymmetry that the structure's symmetry forbids. Where it makes a site's atoms differ, the largest is given. An NQR line leaves out the hyperfine field of that order, which would split it.", "The remaining notes are on the crystal's structure and ground state.", "In our tests on oxides, the gap in r²SCAN with a U missed measured ones by 0.5 eV on average, and was about as often too wide as too narrow.", "r²SCAN+U+rVV10 can choose the wrong magnetic order, or give one to a crystal that really has none."], "caution": "Some of these results are doubtful; see the notes after them.", "values": {"sites": {"Sc": {"Vzz_1e21_V_per_m2": -3.73, "asymmetry": 0.39, "isotope": "45Sc", "quadrupole_coupling_size_MHz": 19.9, "highest_NQR_line_MHz": 4.19}, "V": {"Vzz_1e21_V_per_m2": -6.3, "asymmetry": 0.56, "isotope": "51V", "quadrupole_coupling_size_MHz": 7.92, "highest_NQR_line_MHz": 1.64}, "O1": {"Vzz_1e21_V_per_m2": 3.53, "asymmetry": 0.44, "isotope": "17O", "quadrupole_coupling_size_MHz": 2.18, "highest_NQR_line_MHz": 0.633}, "O2": {"Vzz_1e21_V_per_m2": 3.86, "asymmetry": 0.97, "isotope": "17O", "quadrupole_coupling_size_MHz": 2.39, "highest_NQR_line_MHz": 0.635}, "Br1": {"Vzz_1e21_V_per_m2": -12.8, "asymmetry": 0.21, "Vzz_axis": "along b", "isotope": "79Br", "quadrupole_coupling_size_MHz": 95.7, "highest_NQR_line_MHz": 48.2}, "Br2": {"Vzz_1e21_V_per_m2": -7.69, "asymmetry": 0.42, "Vzz_axis": "along b", "isotope": "79Br", "quadrupole_coupling_size_MHz": 57.4, "highest_NQR_line_MHz": 29.5}}}, "structure": {"cell": {"a": 3.494, "b": 3.847, "c": 8.521}, "sites": [["Sc", "1a", 0, 0, 0], ["V", "1d", 0.5, 0.5, 0.2135], ["O", "1b", 0, 0.5, 0.0749], ["O", "1c", 0.5, 0, 0.1456], ["Br", "1b", 0, 0.5, 0.4289], ["Br", "1c", 0.5, 0, 0.7668]], "relaxed_in": "r²SCAN+U+rVV10 (U = 1 eV on V)", "starting_structure": "a calculated one from the Open Quantum Materials Database"}, "ground_state": {"method": "r²SCAN+U+rVV10", "program": "dft", "energy_above_hull_meV_per_atom": 16, "magnetic_order": "antiferromagnetic"}, "notes_on_the_results": {"notes": ["By Löwdin's projections, Br1's p orbital along the axis of Vzz holds 1.89 electrons, and the two across it 1.75 each on average; Br2's p orbital along the axis of Vzz holds 1.87 electrons, and the two across it 1.78 each on average. These counts move charge from anions to cations, so they compare only between sites with like neighbours, and to about 0.03 electron. In our tests an imbalance of under 0.2 electron followed the gradient poorly.", "Where the asymmetry is near 1, Vzz's sign and axis say little.", "The remaining notes are on the crystal's structure and ground state.", "The electrons with a U may settle in several states, and this is the lowest that a search found in this cell."]}, "run_times": {"this_property": ["r²SCAN+U+rVV10 single point with electric field gradients (12 atoms, 192 k-points, spin-polarised): 28 s on 16 vCPUs (Intel Xeon).", "r²SCAN+U+rVV10 single point (12 atoms, 192 k-points, spin-polarised): 23 s on 16 vCPUs (Intel Xeon).", "Together these used 14 vCPU-minutes."]}}